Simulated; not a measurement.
{"formula": "CaCTeO5", "space_group": "Pbca", "property": "band gap under pressure", "method": {"name": "r²SCAN, from cells of slightly less and more volume with the shape and atoms relaxed, at 0 K", "program": "dft", "known_error": "In our tests of r²SCAN on nine mostly stiff crystals without moments, the gap's dE/d ln V was on average 1.0 eV from the measured one and its dE/dP 7 meV per GPa, though a soft crystal's error per GPa can be many times that."}, "notes": ["The slopes leave out spin–orbit coupling, which can change them.", "The remaining notes are on the crystal's structure and ground state.", "The gap in r²SCAN is typically 20 to 30% too narrow, by our tests."], "structure": {"cell": {"a": 6.94, "b": 11.176, "c": 10.588}, "sites": [["Ca", "8c", 0.0189, 0.1721, 0.01], ["C", "8c", 0.2353, 0.2385, 0.2439], ["Te", "8c", 0.0922, 0.5154, 0.8665], ["O", "8c", 0.0213, 0.6086, 0.0263], ["O", "8c", 0.1426, 0.1391, 0.2252], ["O", "8c", 0.1572, 0.5031, 0.4194], ["O", "8c", 0.2199, 0.7301, 0.8574], ["O", "8c", 0.2272, 0.6961, 0.6492]], "relaxed_in": "r²SCAN", "starting_structure": "a measured one from the Crystallography Open Database"}, "values": {"gap_slope_with_pressure_meV_per_GPa": 26.4, "gap_slope_with_log_volume_eV": -1.53, "least_direct_gap_slope_with_log_volume_eV": -1.66, "hydrostatic_bulk_modulus_GPa": 57.9}, "ground_state": {"method": "r²SCAN", "program": "dft", "energy_above_hull_meV_per_atom": 0, "band_gap_eV": 4.48, "band_gap_with_spin_orbit_eV": 4.45, "magnetic_order": "none"}, "notes_on_the_results": {"notes": ["With 2% less and more volume (steps of 0.02 in ln V), and the shape and atoms relaxed, the pressure changes by +1.21 and −1.11 GPa, which is a bulk modulus of 57.9 GPa. Each 1% of volume changes a by 0.66%, b by 0.24% and c by 0.10%.", "The r²SCAN gap changes by +28 meV when squeezed and by −33 meV when stretched, so dE/d ln V is −1.53 eV and dE/dP is 26.4 meV per GPa.", "The least direct gap changes by +31 meV when squeezed and by −36 meV when stretched, so its dE/d ln V is −1.66 eV and its dE/dP is 28.7 meV per GPa."]}, "run_times": {"this_property": ["r²SCAN relaxation in a fixed cell, 6 runs (64 atoms, 54 k-points): from 44 s (3 steps) to 1.7 min (8 steps) on 16 vCPUs (AMD EPYC), summing to 7.0 min.", "r²SCAN single point with band energies, 3 runs (64 atoms, 12 k-points): from 22 s (bands at 21 k-points) to 26 s (bands at 20 k-points) on 16 vCPUs (AMD EPYC), summing to 74 s.", "Together these used 2.2 vCPU-hours."]}}